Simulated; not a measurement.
{"formula": "SrIn2Se4", "space_group": "Cccm", "property": "infrared spectrum", "method": {"name": "r²SCAN+rVV10, from the harmonic vibrations at Γ and the Born charges, with the response to a field in r²SCAN", "program": "dft", "known_error": "In our tests of r²SCAN on 200 measured infrared and Raman lines of 41 crystals, half of the frequencies were within 1.6% and nine in ten within 7%, soft ones worst, but no intensity was compared with a measurement."}, "notes": ["By symmetry, the optical modes are 5Ag + 6B1g + 5B2g + 5B3g, seen in Raman spectra alone; 3B1u + 6B2u + 6B3u, seen in infrared spectra alone; and 3Au, seen in neither.", "Only a few kinds of bond are examined in naming a mode's motion, so it may also stretch others.", "The lines are at their harmonic, transverse frequencies. Stability away from Γ wasn't calculated. Intensities are areas, averaged over directions and for a mole of the formula as it's written. A relative one has the largest as 100, and is null where symmetry forbids the line. Brackets give the direction of the field that is absorbed. Only the main shares of the kinetic energy are given.", "The remaining notes are on the crystal's structure and ground state.", "The gap in r²SCAN+rVV10 is typically 20 to 30% too narrow, by our tests."], "caution": "The crystal's structure or ground state is in some doubt; see the notes after the results.", "values": {"infrared_active_lines": 15, "strongest_line_cm-1": 165, "its_intensity_km_per_mol": 295, "total_intensity_km_per_mol": 1324, "highest_polar_longitudinal_frequency_cm-1": 242, "lines": [{"frequency_cm-1": 42, "symmetry": "B3u (∥ a)", "relative_intensity": 0, "raman_active": false, "kinetic_energy": "Se 53%, In 47%"}, {"frequency_cm-1": 45, "symmetry": "B2u (∥ b)", "relative_intensity": 0, "raman_active": false, "kinetic_energy": "Se 51%, In 49%"}, {"frequency_cm-1": 48, "symmetry": "B3g", "relative_intensity": null, "raman_active": true, "kinetic_energy": "In 54%, Se 41%"}, {"frequency_cm-1": 50, "symmetry": "B2g", "relative_intensity": null, "raman_active": true, "kinetic_energy": "Se 45%, In 42%"}, {"frequency_cm-1": 53, "symmetry": "B3g", "relative_intensity": null, "raman_active": true, "kinetic_energy": "Sr 69%, Se 30%"}, {"frequency_cm-1": 60, "symmetry": "Au", "relative_intensity": null, "raman_active": false, "kinetic_energy": "In 59%, Se 41%"}, {"frequency_cm-1": 64, "symmetry": "B1g", "relative_intensity": null, "raman_active": true, "kinetic_energy": "In 74%, Se 26%"}, {"frequency_cm-1": 67, "symmetry": "Ag", "relative_intensity": null, "raman_active": true, "kinetic_energy": "In 76%, Se 24%"}, {"frequency_cm-1": 70, "symmetry": "B3u (∥ a)", "relative_intensity": 3, "raman_active": false, "kinetic_energy": "Sr 64%, Se 23%"}, {"frequency_cm-1": 72, "symmetry": "B2g", "relative_intensity": null, "raman_active": true, "kinetic_energy": "Sr 43%, Se 33%, In 24%"}, {"frequency_cm-1": 84, "symmetry": "B1u (∥ c)", "relative_intensity": 0, "raman_active": false, "kinetic_energy": "Se 40%, Sr 36%, In 23%"}, {"frequency_cm-1": 85, "symmetry": "B2u (∥ b)", "relative_intensity": 2, "raman_active": false, "kinetic_energy": "Sr 50%, Se 30%, In 21%"}, {"frequency_cm-1": 97, "symmetry": "B2g", "relative_intensity": null, "raman_active": true, "kinetic_energy": "Se 92%"}, {"frequency_cm-1": 102, "symmetry": "B3g", "relative_intensity": null, "raman_active": true, "kinetic_energy": "Se 94%"}, {"frequency_cm-1": 110, "symmetry": "B3g", "relative_intensity": null, "raman_active": true, "kinetic_energy": "Se 73%, Sr 25%"}, {"frequency_cm-1": 115, "symmetry": "B3u (∥ a)", "relative_intensity": 10, "raman_active": false, "kinetic_energy": "Se 67%, Sr 21%"}, {"frequency_cm-1": 115, "symmetry": "Au", "relative_intensity": null, "raman_active": false, "kinetic_energy": "Se 100%"}, {"frequency_cm-1": 117, "symmetry": "B2u (∥ b)", "relative_intensity": 65, "raman_active": false, "kinetic_energy": "Se 61%, Sr 33%"}, {"frequency_cm-1": 121, "symmetry": "B1g", "relative_intensity": null, "raman_active": true, "kinetic_energy": "Sr 65%, In 20%"}, {"frequency_cm-1": 122, "symmetry": "B2g", "relative_intensity": null, "raman_active": true, "kinetic_energy": "Se 60%, Sr 37%"}, {"frequency_cm-1": 125, "symmetry": "Ag", "relative_intensity": null, "raman_active": true, "kinetic_energy": "In 54%, Se 46%"}, {"frequency_cm-1": 129, "symmetry": "B1g", "relative_intensity": null, "raman_active": true, "kinetic_energy": "Se 43%, In 31%, Sr 27%"}, {"frequency_cm-1": 138, "symmetry": "B1u (∥ c)", "relative_intensity": 66, "raman_active": false, "kinetic_energy": "Sr 50%, Se 48%"}, {"frequency_cm-1": 157, "symmetry": "B3u (∥ a)", "relative_intensity": 4, "raman_active": false, "kinetic_energy": "Se 95%", "motion": "stretches In–Se"}, {"frequency_cm-1": 160, "symmetry": "B2u (∥ b)", "relative_intensity": 3, "raman_active": false, "kinetic_energy": "Se 77%, In 19%", "motion": "stretches In–Se"}, {"frequency_cm-1": 165, "symmetry": "B3u (∥ a)", "relative_intensity": 100, "raman_active": false, "kinetic_energy": "Se 60%, In 39%", "motion": "stretches In–Se"}, {"frequency_cm-1": 168, "symmetry": "Ag", "relative_intensity": null, "raman_active": true, "kinetic_energy": "Se 78%, In 22%", "motion": "stretches In–Se"}, {"frequency_cm-1": 169, "symmetry": "B1g", "relative_intensity": null, "raman_active": true, "kinetic_energy": "Se 76%, In 21%", "motion": "stretches In–Se"}, {"frequency_cm-1": 172, "symmetry": "B2u (∥ b)", "relative_intensity": 21, "raman_active": false, "kinetic_energy": "Se 78%, In 21%", "motion": "stretches In–Se"}, {"frequency_cm-1": 173, "symmetry": "B3g", "relative_intensity": null, "raman_active": true, "kinetic_energy": "Se 63%, In 37%", "motion": "stretches In–Se"}, {"frequency_cm-1": 181, "symmetry": "B2g", "relative_intensity": null, "raman_active": true, "kinetic_energy": "Se 70%, In 29%", "motion": "stretches In–Se"}, {"frequency_cm-1": 194, "symmetry": "Ag", "relative_intensity": null, "raman_active": true, "kinetic_energy": "Se 96%", "motion": "stretches In–Se"}, {"frequency_cm-1": 199, "symmetry": "B1g", "relative_intensity": null, "raman_active": true, "kinetic_energy": "Se 91%", "motion": "stretches In–Se"}, {"frequency_cm-1": 206, "symmetry": "B1u (∥ c)", "relative_intensity": 59, "raman_active": false, "kinetic_energy": "Se 61%, In 38%", "motion": "stretches In–Se"}, {"frequency_cm-1": 217, "symmetry": "B3u (∥ a)", "relative_intensity": 74, "raman_active": false, "kinetic_energy": "Se 53%, In 47%", "motion": "stretches In–Se"}, {"frequency_cm-1": 218, "symmetry": "B2u (∥ b)", "relative_intensity": 40, "raman_active": false, "kinetic_energy": "Se 54%, In 46%", "motion": "stretches In–Se"}, {"frequency_cm-1": 228, "symmetry": "Au", "relative_intensity": null, "raman_active": false, "kinetic_energy": "Se 60%, In 40%", "motion": "stretches In–Se"}, {"frequency_cm-1": 249, "symmetry": "B1g", "relative_intensity": null, "raman_active": true, "kinetic_energy": "Se 50%, In 50%", "motion": "stretches In–Se"}, {"frequency_cm-1": 251, "symmetry": "Ag", "relative_intensity": null, "raman_active": true, "kinetic_energy": "Se 55%, In 45%", "motion": "stretches In–Se"}]}, "structure": {"cell": {"a": 6.765, "b": 10.898, "c": 11.023}, "sites": [["Sr", "4a", 0, 0, 0.25], ["In", "8l", 0.003, 0.2725, 0], ["Se", "8k", 0.25, 0.25, 0.1805], ["Se", "8l", 0.2209, 0.9293, 0]], "relaxed_in": "r²SCAN+rVV10", "starting_structure": "a calculated one from the Alexandria database"}, "ground_state": {"method": "r²SCAN+rVV10", "program": "dft", "energy_above_hull_meV_per_atom": 9, "magnetic_order": "none"}, "notes_on_the_results": {"notes": ["The Born charges, as means over directions and each element's atoms, are 2.61 for Sr, 2.85 for In and −2.08 for Se. A line's dipole needn't follow from the mean Born charges, since their principal values run from 2.05 to 2.95 for Sr, from 2.33 to 3.74 for In and from −2.48 to −1.56 for Se.", "The remaining notes are on the crystal's structure and ground state.", "The crystal lies 9 meV per atom above another structure of this formula, one from the Materials Project in space group Fddd."]}, "run_times": {"this_property": ["r²SCAN+rVV10 finite-difference Γ-point phonons with their ground state (14 atoms, 48 k-points): 2.8 min on 16 vCPUs (Intel Xeon).", "r²SCAN DFPT permittivity and Born charges with their ground state (14 atoms, 48 k-points, further k-points of its own for the field's response): 27 s on 16 vCPUs (AMD EPYC).", "Together these used 52 vCPU-minutes."]}}